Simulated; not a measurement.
{"fragment": "Al(acac)(CH3)2", "formula": "AlC7H13O2", "abbreviations": {"acac": "acetylacetonate, C5H7O2"}, "face": "Mo(111)", "about": "Part of a network of reactions for the thermal atomic layer deposition of Mo on itself. The slab was cut from the crystal at rev-vdW-DF2's lattice (a = 3.149 Å), and is 9.7 Å thick, with its lowest 50% of atoms held. In rev-vdW-DF2 its surface energy is 8% above that of the lowest face that was tried, (110). In rev-vdW-DF2's tests of this slab with Cl, CO and an adatom, a finer k-mesh than the energies' moved an energy of adsorption by up to 0.03 eV (1.5%), a wider cell (where the site was the same) by 0.010 eV (0.6%), and more held layers by 0.06 eV (3.7%), where the percentages are of those energies' mean size.", "method": "Plane-wave PAW DFT. rev-vdW-DF2 made the structures and vibrations, from starts that learned potentials proposed, and r²SCAN+rVV10, optB88-vdW and RPBE are single points on those structures. optB88-vdW is close kin to rev-vdW-DF2, so their agreement shows little, and RPBE has no dispersion, so it binds large fragments too weakly. A star marks what is adsorbed. Each fragment is alone in its cell on a clean face, where a film that grows is crowded and rough. Energies are electronic, with no zero-point energy unless they say so. The slab is Mo108, with its lowest 54 atoms held, in a cell of 1.55 nm² by 27.5 Å, with a dipole correction. Its k-mesh is 2×2 shifted for structures and 2×2 shifted for energies, which are extrapolated from a Gaussian smearing of 0.2 eV. Each energy had a search for lower electronic states. rev-vdW-DF2's also tested for a magnet, and the other methods have spin only where it found one. Free molecules and solids were relaxed in rev-vdW-DF2 too, in cells and meshes of their own, and each method has one cutoff for them and the slab. Atoms count as bonded within 1.22 times the sum of their covalent radii plus 0.1 Å, and hollows of different stacking aren't told apart. Wavenumbers are with the slab held still, so by the reduced mass the stretch of a bond to one of its atoms is too low, by up to about half where that atom is much the lighter.", "search": "The learned potential PET-MAD relaxed 112 starts, which were made by docking it at random sites. It then tried 96 changes to the lowest. Another learned potential relaxed 144 more starts. DFT relaxed 5 of the proposed structures. Its state came from none of those searches' starts, but from a second search or a saddle's descent.", "known_errors": ["Against 9 binding energies of H, O and small molecules on Ru, Rh and Ir, derived from measurements, the mean absolute error was 0.33 eV (29% of the mean size) in rev-vdW-DF2, 0.49 (43%) in r²SCAN+rVV10, 0.33 (29%) in optB88-vdW and 0.29 (25%) in RPBE. In rev-vdW-DF2, all of them were too strong. RPBE's error is mostly that of NH₃ and two alkanes, which it binds too weakly or not at all. In rev-vdW-DF2, 7 differences between them of over 0.2 eV (0.61 on average) were 25% off, and 100% had the right sign. So rev-vdW-DF2 missed our pass mark (0.2 eV and 25%, with differences under 50% off and 85% right in sign). Trends between faces are barely tested. No measured case had a halogen, a precursor or a large ligand, or was on Mo or a compound.", "In all 26 whole reactions that were checked against tabulated enthalpies (of metal halides, carbonyls and RuO₄), all four methods put the way from the gaseous precursor to the film too far uphill, by a mean 1.6 to 1.9 eV a molecule (47% to 57% of the mean size). Their spread doesn't show this error, and how it's shared among the steps is unknown.", "A random 75 early fragments were searched again, about three times as hard and from another seed. In rev-vdW-DF2 that found a state over 0.1 eV lower (3% of a mean formation energy) in 6 of them, by at most 0.8 eV. The larger ones among them had had about 50 to 65 starts on PET-MAD, where later ones have 112."], "first_starts_that_became_something_else_on_PET-MAD": {"Al(acac)(CH3)* + CH3*": 43, "Al(CH3C(O)CC(CH3)O)(CH3)2* + H*": 1}, "adsorption_energy_eV": {"reaction": "Al(acac)(CH3)2(g) → Al(acac)(CH3)2*", "rev-vdW-DF2": -3.43, "r²SCAN+rVV10": -4.0, "optB88-vdW": -3.23, "RPBE": -1.15, "range": "2.85 eV, 97% of their mean size (0.77 eV without RPBE)", "signs": "agree"}, "formation_energy_eV": {"reaction": "Al(solid) + 7 CH4(g) + 2 H2O(g) → Al(acac)(CH3)2* + 9.5 H2(g)", "rev-vdW-DF2": 1.25, "r²SCAN+rVV10": 1.37, "optB88-vdW": 1.07, "RPBE": 4.64, "range": "3.57 eV, 171% of their mean size (0.30 eV without RPBE)", "signs": "agree"}, "desorption": {"about": "Whole, by detailed balance with an ideal gas, assuming that every collision sticks with no barrier, on 15 sites a nm². It may react sooner. The adsorbate's atoms vibrate harmonically on a rigid slab, with imaginary modes and those under 50 cm⁻¹ raised to that, which understates the entropy of what is loosely bound.", "°C": [200, 300, 400], "rev-vdW-DF2_zero_point_change_on_adsorbing_eV": -0.12, "free_energy_of_adsorption_at_10_Pa_eV": {"rev-vdW-DF2": [-1.91, -1.57, -1.24], "r²SCAN+rVV10": [-2.48, -2.15, -1.81], "optB88-vdW": [-1.72, -1.38, -1.05], "RPBE": [0.37, 0.71, 1.04]}, "log10_rate_constant_per_s": {"rev-vdW-DF2": [-16.5, -10.1, -5.6], "r²SCAN+rVV10": [-22.6, -15.1, -9.9], "optB88-vdW": [-14.5, -8.4, -4.1], "RPBE": [7.8, 10.0, 11.5], "range": [30.4, 25.1, 21.4], "range_without_RPBE": [8.1, 6.7, 5.8]}}, "in_rev-vdW-DF2": {"bonded": "Al to 7 Mo; C to 1 Mo (×4); O to 1 Mo (×2); C to 2 Mo", "bonds_to_the_slab_Å": {"Al1–Mo(s)": [2.73, 2.74, 2.76, 2.8, 3.15, 3.18, 3.25], "C2–Mo(s)": [2.33], "C6–Mo(s)": [2.3], "C14–Mo(s)": [2.23], "O15–Mo(s)": [2.15], "C16–Mo(s)": [2.36], "C18–Mo(s)": [2.44, 2.51], "O23–Mo(s)": [1.95]}, "own_bonds_Å": {"Al1–C2": 2.15, "Al1–C6": 2.17, "C10–C14": 1.49, "Al1–O15": 1.96, "C14–O15": 1.4, "C14–C16": 1.42, "C16–C18": 1.47, "C18–C19": 1.52, "C18–O23": 1.4}, "bader_charge_e": -1.19, "bader_charges_e": {"Al1": 1.79, "C2": -0.72, "C6": -0.71, "C10": 0.02, "C14": 0.36, "O15": -1.25, "C16": -0.18, "C18": 0.32, "C19": -0.0, "O23": -1.04}, "work_function_eV": {"clean": 4.27, "with_it": 3.83}, "d_band_centre_of_the_bonded_atoms_when_clean_eV": -0.17, "largest_move_of_a_slab_atom_Å": 0.21, "wavenumbers_cm-1": "77 92 108 113 148 160 168 172 185 191 200 216 223 250 261 267 299 306 322 336 393 411 416 432 437 485 510 564 568 589 622 626 726 793 826 924 969 987 1002 1058 1142 1159 1176 1185 1300 1324 1342 1359 1371 1375 1388 1394 1400 1407 1428 1439 2770 2807 2843 2877 2905 2925 2926 2928 2962 2972 2976 3002 3004", "poses_and_their_eV_above_it_on_the_structures_mesh": [["Al to 7 Mo; C to 1 Mo (×4); O to 1 Mo (×2); C to 2 Mo", 0.0], ["Al to 7 Mo; C to 1 Mo (×3); O to 2 Mo; O to 1 Mo", 0.39], ["C to 2 Mo (×2); O to 1 Mo (×2); C to 1 Mo", 0.68], ["C to 1 Mo (×2); O to 1 Mo (×2); C to 2 Mo (×2)", 0.96], ["C to 1 Mo (×2); H to 1 Mo; C to 2 Mo (×2); O to 1 Mo (×2)", 0.97]], "structure_Å": "Al1 0.00 0.00 1.18; C2 1.66 0.77 2.30; H3 2.74 0.48 2.22; H4 1.31 0.11 3.12; H5 1.59 1.81 2.66; C6 -1.60 0.93 2.30; H7 -1.12 0.46 3.18; H8 -1.59 2.02 2.49; H9 -2.65 0.55 2.34; C10 -2.17 -2.81 2.65; H11 -2.18 -2.73 3.76; H12 -2.72 -3.73 2.39; H13 -2.70 -1.93 2.24; C14 -0.77 -2.89 2.15; O15 -0.01 -1.72 2.10; C16 -0.01 -4.07 1.91; H17 1.07 -3.94 2.06; C18 -0.40 -5.48 1.75; C19 0.59 -6.45 2.38; H20 0.47 -7.47 1.99; H21 1.65 -6.11 2.25; H22 0.45 -6.48 3.48; O23 -1.71 -5.85 2.03; Mo(s) 0.07 -0.01 -1.55; Mo(s) -2.15 -1.30 -0.73; Mo(s) 2.29 -1.29 -0.72; Mo(s) 0.07 2.56 -0.72; Mo(s) 0.06 -2.55 0.11; Mo(s) -2.16 1.29 0.10; Mo(s) 2.25 1.28 0.11; Mo(s) 0.03 -5.16 -0.63; Mo(s) -2.16 -6.37 0.20"}, "run_times": ["a search for a fragment's poses with the learned potential PET-MAD (131 atoms): 1,748 s on 16 vCPUs (AMD EPYC).", "relaxations with a learned potential, and not DFT (131 atoms): 52 s on one shared H100.", "rev-vdW-DF2 relaxation of a slab, 6 runs (108 to 131 atoms): 110 to 832 s each on 16 vCPUs (AMD EPYC, Intel Xeon).", "rev-vdW-DF2 single point on a slab, with a search for lower electronic states, 3 runs (108 to 131 atoms): 54 to 739 s each on 16 vCPUs (AMD EPYC).", "r²SCAN+rVV10 single point on a slab, with a search for lower electronic states, 2 runs (108 to 131 atoms): 330 to 365 s each on 16 vCPUs (AMD EPYC, Intel Xeon).", "optB88-vdW single point on a slab, with a search for lower electronic states, 2 runs (108 to 131 atoms): 64 to 214 s each on 16 vCPUs (AMD EPYC, Intel Xeon).", "RPBE single point on a slab, with a search for lower electronic states, 2 runs (108 to 131 atoms): 58 to 70 s each on 16 vCPUs (AMD EPYC).", "rev-vdW-DF2 force constants of an adsorbate by finite differences in the DFT code, 4 runs (131 atoms): 1,721 to 3,831 s each on 16 vCPUs (AMD EPYC, Intel Xeon)."]}